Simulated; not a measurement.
{"material": "amorphous B₆₆Zr₂₂Si₁₂ oxynitride with 17% N", "family": "silicate glasses and oxynitrides", "design": {"base": "B", "second": "Si", "second_percent": 12, "third": "Zr", "third_percent": 22, "fourth": null, "fourth_percent": 0, "nitrogen": 17}, "nominal_atomic_percent": {"B": 25.99, "N": 10.3, "O": 50.31, "Si": 4.73, "Zr": 8.66}, "method": "The learned potential PET-MAD-S 1.6 cooled 6 melts of about 102 atoms (starting temperature 3100 to 4100 K) at 86 to 110 K/ps, with its pressure corrected to DFT's, to 45% of their starting temperature, and then to 300 K in a few ps. r²SCAN+rVV10 then relaxed each glass's atoms and volume at 0 K. Springs kept the hot anions from pairing. So fast a quench leaves more disorder than a real glass has, and the composition may really crystallise or unmix. VASP then calculated the cells in r²SCAN+rVV10 at one k-point, without spin. A cell counts as relaxed if no force is over 0.15 eV/Å. A learned potential proposes how the ions follow a strain or a field, and directions in which it slides are pinned. That can leave one cell's modulus a fifth too high. The moduli are Voigt's averages, an upper bound. Neighbours are counted within 1.32 times the cation's usual distance to its three nearest anions, and their means are over the cations. The mean bond length averages each kind of bond's median. The formation energy is from the elements' crystals and molecules, whose runs had their own cutoff and k-meshes, with no correction. The electrons' responses are plain r²SCAN's. The spectrum is of independent electrons on a finer mesh, with the empty bands raised by HSE06's shift. Tauc's line is fitted where α is 30,000 to 200,000 per cm, and no gap is given where it ends well below the cells' lowest transitions. The index is at 633 nm, from ε∞ in a finite field, with that spectrum's dispersion.", "check_against_measurements": {"summary": "Against measurements on dense films and bulk glasses of oxides and oxynitrides, this method's mean error, and its root-mean-square error in a change, were: density 1% low and 5% (45 cases); Young's modulus 18% low and 21% (29 cases); index 1% high and 3% (34 cases); dielectric constant κ 3% low and 37% (76 cases); Tauc gap 13% low and 23% (31 cases, and 1 with no value). Over amorphous materials of all sorts, they were 1% high and 2% for 50 bond lengths, and 1% high and 13% for 53 coordination numbers. No formation energy or thermal conductivity was compared.", "properties": {"density": {"bar": "met", "least_change_taken_as_resolved": "12%"}, "Young's modulus": {"bar": "missed, with an error in a change of 21% (23% among films), against a bar of 11% and 64% for predicting no change", "least_change_taken_as_resolved": "26%"}, "refractive index": {"bar": "missed, with an error in a change of 4.1% among films, against a bar of 3.5% and 19% for predicting no change", "least_change_taken_as_resolved": "7%"}, "dielectric constant κ": {"bar": "missed, with an error in a change of 37% (45% among films), against a bar of 15% and 90% for predicting no change", "least_change_taken_as_resolved": "57%"}, "Tauc gap": {"bar": "missed, with an error in a change of 23%, against a bar of 9% and 39% for predicting no change", "least_change_taken_as_resolved": "26%"}, "mean bond length": {"bar": "missed, with an error in a change of 2.7% among films, against a bar of 2% and 22% for predicting no change", "least_change_taken_as_resolved": "4%"}, "mean coordination number": {"bar": "missed, with an error in a change of 13% (15% among films), against a bar of 10% and 69% for predicting no change", "least_change_taken_as_resolved": "17%"}}}, "caution": "Some of these results are doubtful; see the notes after them.", "density_g_per_cm3": {"mean": 2.972, "standard_error": 0.044, "cells": 6}, "youngs_modulus_gpa": {"mean": 73.183, "standard_error": 5.367, "cells": 6}, "refractive_index": {"mean": 1.761, "standard_error": 0.015, "cells": 4}, "static_dielectric_constant": {"mean": 7.305, "standard_error": 0.368, "cells": 4}, "tauc_gap_ev": {"mean": 4.758, "standard_error": 0.211, "cells": 4}, "mean_coordination": {"mean": 3.826, "standard_error": 0.045, "cells": 6}, "mean_bond_length_angstrom": {"mean": 1.691, "standard_error": 0.012, "cells": 6}, "formation_energy_ev_per_atom": {"mean": -2.498, "standard_error": 0.006, "cells": 6}, "reuss_lower_bound_on_youngs_modulus_gpa": 64.401, "neighbours": {"B": {"N": {"number": 0.874, "median_distance_angstrom": 1.445}, "O": {"number": 2.138, "median_distance_angstrom": 1.378}}, "N": {"B": {"number": 2.206, "median_distance_angstrom": 1.445}, "Si": {"number": 0.333, "median_distance_angstrom": 1.72}, "Zr": {"number": 0.571, "median_distance_angstrom": 2.229}}, "O": {"B": {"number": 1.104, "median_distance_angstrom": 1.378}, "Si": {"number": 0.312, "median_distance_angstrom": 1.633}, "Zr": {"number": 0.942, "median_distance_angstrom": 2.128}}, "Si": {"N": {"number": 0.724, "median_distance_angstrom": 1.72}, "O": {"number": 3.31, "median_distance_angstrom": 1.633}}, "Zr": {"N": {"number": 0.679, "median_distance_angstrom": 2.229}, "O": {"number": 5.472, "median_distance_angstrom": 2.128}}}, "spectrum": {"note": "Near and below the gap it includes the defect states that so fast a quench leaves.", "photon_energy_ev": [3.8, 4.3, 4.8, 5.3, 5.8, 6.3, 6.8, 7.3, 7.8], "epsilon_2": [0.0, 0.002, 0.042, 0.204, 0.451, 0.9, 1.488, 2.338, 2.544]}, "notes_on_the_results": {"known_limit": "Over the 6 cells of amorphous B₆₆Zr₂₂Si₁₂ oxynitride with 17% N, 8 of the 159 B atoms have only two neighbours. The learned potential's fast quench often leaves such atoms, so boron's coordination here, and the properties that depend on it, needn't be a real glass's.", "remarks": ["HSE06's highest filled and lowest empty levels at Γ, which may be a defect's, lie 4.94, 4.09, 4.94, 4.23 eV apart in the cells. It puts the six levels on each side of the gap 1.07 eV further apart, on average, than r²SCAN does.", "Tauc's line is fitted to the cells' mean r²SCAN spectrum of independent electrons, raised by that much, where α is 30,000 to 200,000 cm⁻¹. α first reaches 10,000 cm⁻¹ at 4.95 eV and 100,000 cm⁻¹ at 6.10 eV.", "The cells' own indices are 1.742, 1.768, 1.731, 1.800, and those cells' mean density is 2.981 g/cm³."]}, "run_times": ["melt and quench on the learned potential PET-MAD-S 1.6 (with VASP's single points, to correct its pressure), 6 runs (99 to 104 atoms): 7,046 to 7,620 s each on 4 vCPUs (AMD EPYC).", "r²SCAN+rVV10 relaxation in VASP, 6 runs (99 to 104 atoms): 336 to 772 s each on 16 vCPUs (AMD EPYC, Intel Xeon).", "r²SCAN response to a field in VASP, 4 runs (99 to 104 atoms): 966 to 1,431 s each on 16 vCPUs (AMD EPYC, Intel Xeon).", "r²SCAN+rVV10 force constants in VASP, 4 runs (99 to 104 atoms): 399 to 1,065 s each on 16 vCPUs (AMD EPYC, Intel Xeon).", "r²SCAN+rVV10 elastic constants in VASP, 6 runs (99 to 104 atoms): 737 to 1,252 s each on 16 vCPUs (AMD EPYC, Intel Xeon).", "HSE06 levels in VASP, 4 runs (99 to 104 atoms): 103 to 183 s each on 16 vCPUs (AMD EPYC, Intel Xeon).", "r²SCAN optical spectrum in VASP, 4 runs (99 to 104 atoms): 404 to 675 s each on 16 vCPUs (AMD EPYC, Intel Xeon)."]}